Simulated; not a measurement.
{"formula": "Sc2MnGeC", "space_group": "P4/mmm", "property": "Bader charges", "method": {"name": "r²SCAN, with Bader's analysis of the density", "program": "our DFT code", "known_error": "In our tests on over 100 crystals, our DFT code's and VASP's mean charges of an element differed by 0.01 e in the median, and by about 0.3 e at most, in perchlorates, where our DFT code's match a calculation with all the electrons."}, "notes": ["A Bader charge is not an oxidation state: in a salt it's usually smaller, and in an alloy it also counts how the atoms share the space.", "Our own script averages the atoms' charges, and gives any maximum of the density on a bond between two like atoms of a non-metal or metalloid to those atoms.", "Electrons between the atoms, as in an electride, count as an atom's unless the density has a maximum there.", "The remaining notes are on the crystal's structure and ground state.", "r²SCAN can give a metal moments that are too large, or that the real one lacks, and can choose the wrong order."], "caution": "The crystal's structure or ground state is in some doubt; see the notes after the results.", "values": {"mean_charges_e": {"Sc": 1.61, "Mn": 0.61, "Ge": -1.75, "C": -2.09}, "mean_basin_volumes_Å3": {"Sc": 10.8, "Mn": 14.1, "Ge": 29.9, "C": 14.5}}, "structure": {"cell": {"a": 4.488, "c": 3.974}, "sites": [["Sc", "2e", 0, 0.5, 0.5], ["Mn", "1a", 0, 0, 0], ["Ge", "1c", 0.5, 0.5, 0], ["C", "1b", 0, 0, 0.5]], "relaxed_in": "r²SCAN", "starting_structure": "a calculated one from the Alexandria database"}, "ground_state": {"method": "r²SCAN", "program": "our DFT code", "energy_above_hull_meV_per_atom": 0, "magnetic_order": "antiferromagnetic"}, "notes_on_the_results": {"notes": ["The remaining notes are on the crystal's structure and ground state.", "In its magnetic order, a distortion strains the crystal by up to 0.3%, which is averaged out in the structure that is given."]}, "run_times": {"this_property": ["Our DFT code, r²SCAN single point with Bader charges (10 atoms, 540 k-points, spin-polarised): 25 s on 16 vCPUs (AMD EPYC)."]}}